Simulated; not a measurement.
{"formula": "La2NiRhSi4", "space_group": "Amm2", "property": "magnetic moments under pressure", "method": {"name": "r²SCAN, from cells of slightly less and more volume with the shape and atoms relaxed, at 0 K", "program": "dft", "known_error": "In our tests of r²SCAN on three strongly magnetic metals, the net moment's fall with pressure was within 12% of the measured one in two of them, but three times too small in YFe₂, and in 29 crystals whose d ln m/d ln V was 1 or more, another meta-GGA found no magnetic order in half, and typically differed by a factor of two in the rest."}, "caution": "Some of these results are doubtful; see the notes after them.", "values": {"log_moment_slope_with_log_volume": null, "hydrostatic_bulk_modulus_GPa": 113}, "structure": {"cell": {"a": 4.103, "b": 4.229, "c": 17.149}, "sites": [["La", "2a", 0, 0, 0], ["La", "2b", 0.5, 0, 0.2071], ["Ni", "2a", 0, 0, 0.3532], ["Rh", "2b", 0.5, 0, 0.854], ["Si", "2a", 0, 0, 0.6408], ["Si", "2a", 0, 0, 0.7859], ["Si", "2b", 0.5, 0, 0.4211], ["Si", "2b", 0.5, 0, 0.5663]], "relaxed_in": "r²SCAN", "starting_structure": "a calculated one from the Open Quantum Materials Database"}, "ground_state": {"method": "r²SCAN", "program": "dft", "energy_above_hull_meV_per_atom": 51, "magnetic_order": "ferromagnetic", "kind_of_order_is_decided_in_this_method": false}, "notes_on_the_results": {"notes": ["With 2% less and more volume (steps of 0.02 in ln V), and the shape and atoms relaxed, in the same magnetic order, the pressure changes by +2.36 and −2.15 GPa, which is a bulk modulus of 113 GPa. Each 1% of volume changes a by 0.33%, b by 0.36% and c by 0.31%.", "The integral of the spin density's size, which is 0.13 μB per atom, changes by −2.51% when squeezed and by +0.20% when stretched. Those make no single slope, as where the spin state changes. The squeezed side alone gives a d ln m/d ln V of 1.25 and the stretched side 0.10, and neither counts as a result.", "The remaining notes are on the crystal's structure and ground state.", "The magnetic order is undecided, since the lowest states are too close to rank with confidence. DFT often gives a metal weak moments that the real one lacks, so this one's may not be real."]}, "run_times": {"this_property": ["r²SCAN relaxation in a fixed cell, 6 runs (8 atoms, 576 k-points, spin-polarised): from 49 s (3 steps) to 78 s (4 steps) on 16 vCPUs (Intel Xeon), summing to 6.2 min."]}}